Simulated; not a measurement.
{"formula": "Bi3InTe6", "space_group": "R3m", "property": "point defect", "of": {"defect": "Te vacancy", "site": ["Te", "3a", 0, 0, 0.1972]}, "method": {"name": "DD-RSH-CAM supercell at one k-point, with the atoms held where r²SCAN+rVV10 left them after a search in PBEsol, and corrected for its size", "program": "VASP 6.6.1, with our DFT code for the band gap and the permittivities, and pydefect 0.10.1 for the correction", "known_error": "Seven anion vacancies' levels were 0.2 eV from measured ones on average."}, "notes": ["VASP then ran DD-RSH-CAM on two of the defect's structures and on the perfect cell, with the atoms held. Those are the states that were stable in r²SCAN or might become so, and the hybrid hasn't tested any other charge. The valence-band top is the perfect cell's highest level, moved by r²SCAN's step from its k-point to the true top, and the gap of 0.4 eV is DD-RSH-CAM's by our DFT code. Spin–orbit coupling is left out, and may narrow that gap by up to about 1 eV. DD-RSH-CAM's share of exact exchange falls from 100% at short range to 4% at long range, which is the inverse of the crystal's electronic permittivity, and is half way between at 0.4 Å.", "The remaining notes are on the crystal's structure and ground state.", "Without spin–orbit coupling, the gap in r²SCAN+rVV10 of a compound of Pb, Bi or Po can be far wider than the real one, as it is in PbTe and Bi₂Te₃.", "With spin–orbit coupling a gap in r²SCAN+rVV10 is usually too narrow, so it needn't be nearer the real one than the gap without."], "caution": "Some of these results are doubtful; see the notes after them.", "values": {"host_band_gap_eV": 0.4, "stable_charges": null, "transition_levels": [{"charges": "+2/+1", "above_valence_band_eV": null, "below_conduction_band_eV": null}, {"charges": "+1/0", "above_valence_band_eV": null, "below_conduction_band_eV": null}]}, "structure": {"cell": {"a": 4.355, "c": 62.169}, "sites": [["Bi", "3a", 0, 0, 0], ["Bi", "3a", 0, 0, 0.1032], ["Bi", "3a", 0, 0, 0.5028], ["In", "3a", 0, 0, 0.6027], ["Te", "3a", 0, 0, 0.1972], ["Te", "3a", 0, 0, 0.3001], ["Te", "3a", 0, 0, 0.4086], ["Te", "3a", 0, 0, 0.6944], ["Te", "3a", 0, 0, 0.8028], ["Te", "3a", 0, 0, 0.9127]], "relaxed_in": "r²SCAN+rVV10", "starting_structure": "a calculated one, made by putting other elements into a structure from the Materials Project or the Crystallography Open Database and relaxing it with the learned potential PET-OMat"}, "ground_state": {"method": "r²SCAN+rVV10", "program": "our DFT code", "energy_above_hull_meV_per_atom": 11, "magnetic_order": "none"}, "notes_on_the_results": {"notes": ["Charges from +2 to 0 were calculated, in a supercell of 70 atoms whose images lie 11.5 Å apart. There, at one mean-value k-point, away from Γ, VASP relaxed nine defect structures with PBEsol, and then, with r²SCAN+rVV10, the best at each charge that the defect held. A relaxation stops, often at its first step in the second functional, once it is predicted to gain under 4 meV more in the first or 8 meV in the second, and that gain is counted. One that runs out of steps may have up to 50 meV left. The size correction (after Kumagai and Oba) uses a static permittivity taken as 24 to 106 by axis. In our DFT code's perturbation theory with r²SCAN a polar vibration is too near zero in frequency to fix the permittivity, and that vibration is taken as real and very soft. Of three sites it is on the one that is lowest at a charge of +2, by 0.02 and 0.25 eV in PBEsol. Its other charges were started only there, and on another site its levels may differ. Of the six sites that Te has, only three were calculated.", "As the Fermi level rises through the gap, the defect's charge seems to go from +2 to +1, then 0. (+2/+1) isn't settled: at a charge of +1, not every starting structure settled in the search for a distortion that traps its electron. (+1/0) isn't settled: at a charge of +1, not every starting structure settled in the search for a distortion that traps its electron. It isn't known whether the defect can turn negative.", "Counting from the valence-band top, the study from r²SCAN+rVV10's energies, in HSE06's gap of 0.5 eV, has (+2/0) unsettled at 0.48 eV.", "At a charge of +2, its 3 nearest Bi (at first 3.05 Å away) move about 0.25 Å outwards."]}, "run_times": {"this_property": ["Our DFT code, r²SCAN DFPT permittivity and Born charges with their ground state (10 atoms, 169 k-points, 484-point k-mesh for the density and further k-points of its own for the field's response): 4.2 min on 16 vCPUs (AMD EPYC).", "Our DFT code, RPA@r²SCAN dielectric matrix at one q-point with its ground state (10 atoms, 4 k-points, 1,420 empty bands, 150 eV screening cutoff): 39 s on 16 vCPUs (AMD EPYC).", "Our DFT code, DD-RSH-CAM single point (10 atoms, 49 k-points): 1.8 min on 16 vCPUs (AMD EPYC).", "Our DFT code, DD-RSH-CAM's screened stand-in single point with band energies, 2 runs (10 atoms, 49 k-points): 2.2 min (bands at 3 k-points) and 3.5 min (bands at 7 k-points) on 16 vCPUs (AMD EPYC).", "Our DFT code, r²SCAN single point, 2 runs (10 atoms): 8 s (49 k-points) and 16 s (169 k-points) on 4 vCPUs (Intel Xeon).", "Our DFT code, r²SCAN single point with band energies (10 atoms, 100 k-points, bands at 59 k-points): 15 s on 16 vCPUs (AMD EPYC).", "Our DFT code, r²SCAN single point with band energies, 2 runs (10 atoms): 13 s (64 k-points, bands at 4 k-points) and 17 s (100 k-points, bands at 26 k-points) on 4 vCPUs.", "Our DFT code, HSE06 single point with band energies, 2 runs (10 atoms, 49 k-points): 1.9 min (bands at 3 k-points) and 3.2 min (bands at 7 k-points) on 16 vCPUs (AMD EPYC).", "Our DFT code, r²SCAN DFPT Γ-point phonons, permittivity and Born charges with their ground state (10 atoms, 100 k-points, 200-point k-mesh for the density and further k-points of its own for the field's response): 4.0 min on 16 vCPUs (AMD EPYC).", "Our DFT code, r²SCAN DFPT Γ-point phonons with their ground state (10 atoms, 361 k-points): 2.5 min on 16 vCPUs (AMD EPYC).", "pydefect, finite-size charge corrections, 8 runs: 2 to 4 s each on 4 vCPUs, summing to 23 s.", "Its runs, timed or not, include those on the perfect crystal, and the semilocal search for the defect's structures."]}}